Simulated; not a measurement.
{"material": "amorphous Al₅₃Y₂₄Hf₂₃ oxide", "family": "amorphous high-κ oxides", "design": {"base": "Al", "second": "Hf", "second_percent": 23, "third": "Y", "third_percent": 24, "fourth": null, "fourth_percent": 0, "nitrogen": 0}, "nominal_atomic_percent": {"Al": 20.27, "Hf": 8.8, "O": 61.76, "Y": 9.18}, "method": "One cell of this glass, which learned potentials quenched from the melt and DFT then relaxed. One cell's values scatter about the glass's. Springs kept the hot anions from pairing. So fast a quench leaves more disorder than a real glass has, and the composition may really crystallise or unmix. VASP then calculated the cells in r²SCAN+rVV10 at one k-point, without spin. A cell counts as relaxed if no force is over 0.15 eV/Å. A learned potential proposes how the ions follow a strain or a field, and directions in which it slides are pinned. That can leave one cell's modulus a fifth too high. The moduli are Voigt's averages, an upper bound. Neighbours are counted within 1.32 times the cation's usual distance to its three nearest anions, and their means are over the cations. The mean bond length averages each kind of bond's median. The formation energy is from the elements' crystals and molecules, whose runs had their own cutoff and k-meshes, with no correction. The electrons' responses are plain r²SCAN's. The spectrum is of independent electrons on a finer mesh, with the empty bands raised by HSE06's shift. Tauc's line is fitted where α is 30,000 to 200,000 per cm, and no gap is given where it ends well below the cells' lowest transitions. The index is at 633 nm, from ε∞ in a finite field, with that spectrum's dispersion.", "check_against_measurements": {"summary": "Against measurements on dense films and bulk glasses of oxides and oxynitrides, this method's mean error, and its root-mean-square error in a change, were: density 1% low and 5% (45 cases); Young's modulus 18% low and 21% (29 cases); index 1% high and 3% (34 cases); dielectric constant κ 3% low and 37% (76 cases); Tauc gap 13% low and 23% (31 cases, and 1 with no value). Over amorphous materials of all sorts, they were 1% high and 2% for 50 bond lengths, and 1% high and 13% for 53 coordination numbers. No formation energy or thermal conductivity was compared.", "properties": {"density": {"bar": "met", "least_change_taken_as_resolved": "12%"}, "Young's modulus": {"bar": "missed, with an error in a change of 21% (23% among films), against a bar of 11% and 64% for predicting no change", "least_change_taken_as_resolved": "26%"}, "refractive index": {"bar": "missed, with an error in a change of 4.1% among films, against a bar of 3.5% and 19% for predicting no change", "least_change_taken_as_resolved": "7%"}, "dielectric constant κ": {"bar": "missed, with an error in a change of 37% (45% among films), against a bar of 15% and 90% for predicting no change", "least_change_taken_as_resolved": "57%"}, "Tauc gap": {"bar": "missed, with an error in a change of 23%, against a bar of 9% and 39% for predicting no change", "least_change_taken_as_resolved": "26%"}, "mean bond length": {"bar": "missed, with an error in a change of 2.7% among films, against a bar of 2% and 22% for predicting no change", "least_change_taken_as_resolved": "4%"}, "mean coordination number": {"bar": "missed, with an error in a change of 13% (15% among films), against a bar of 10% and 69% for predicting no change", "least_change_taken_as_resolved": "17%"}}}, "atoms_in_the_cell": {"Al": 21, "Hf": 9, "O": 63, "Y": 9}, "density_g_per_cm3": 5.512, "youngs_modulus_gpa": 139.39, "mean_coordination": 5.615, "mean_bond_length_angstrom": 2.035, "formation_energy_ev_per_atom": -3.501, "bulk_modulus_gpa": 114.042, "shear_modulus_gpa": 53.765, "failures": [], "structure_from_the_learned_potential": {"cubic_cell_side_angstrom": 10.643, "positions_angstrom": {"Al": [[3.314, 0.944, 0.961], [4.479, 2.05, 5.841], [8.375, 3.948, 4.241], [9.573, 4.88, 0.949], [4.58, 4.783, 5.812], [7.342, 5.799, 2.166], [7.672, 8.852, 4.112], [9.628, 8.196, 1.299], [3.158, 10.054, 3.659], [5.687, 0.381, 8.253], [0.919, 10.052, 1.117], [1.915, 6.745, 1.203], [2.774, 6.768, 8.011], [6.735, 6.229, 4.846], [2.686, 1.456, 8.72], [8.983, 3.216, 7.494], [8.525, 6.99, 9.419], [10.444, 1.853, 9.571], [6.243, 4.544, 7.859], [10.558, 5.639, 8.564], [5.637, 8.321, 2.37]], "Hf": [[5.979, 7.821, 7.405], [5.998, 1.234, 2.48], [2.013, 2.032, 3.672], [2.873, 9.919, 6.736], [4.836, 6.182, 10.462], [7.371, 1.369, 5.356], [0.854, 5.004, 3.515], [9.666, 7.18, 5.77], [4.124, 9.187, 10.181]], "O": [[1.645, 9.968, 2.777], [6.708, 9.752, 2.723], [0.709, 8.125, 0.908], [1.959, 8.307, 7.799], [0.666, 5.376, 1.298], [8.261, 10.393, 4.82], [5.674, 5.993, 1.602], [4.843, 5.943, 4.48], [9.704, 4.161, 2.988], [5.774, 0.814, 6.605], [7.592, 1.3, 1.126], [5.01, 0.078, 0.666], [6.891, 6.739, 8.961], [6.207, 9.377, 8.695], [5.996, 5.847, 6.632], [10.115, 3.07, 0.285], [3.293, 2.235, 7.246], [3.351, 5.148, 0.675], [10.197, 9.087, 6.364], [8.857, 8.509, 10.272], [8.473, 5.615, 5.24], [4.363, 8.517, 6.4], [2.512, 10.149, 0.219], [5.707, 8.27, 0.555], [3.16, 0.713, 5.114], [5.513, 3.478, 6.611], [5.63, 1.655, 4.399], [5.299, 4.556, 9.36], [1.532, 0.254, 7.864], [8.471, 2.994, 5.82], [3.193, 5.661, 6.627], [0.154, 1.372, 3.891], [1.647, 5.633, 8.756], [9.682, 7.104, 7.968], [6.699, 1.194, 9.337], [1.126, 3.558, 4.891], [3.22, 7.566, 0.311], [1.291, 2.64, 8.973], [9.319, 8.109, 4.0], [2.082, 9.157, 5.049], [8.855, 6.649, 1.668], [2.326, 6.416, 2.928], [7.867, 2.218, 3.513], [9.552, 5.66, 9.966], [4.198, 8.667, 3.32], [4.316, 7.312, 8.736], [6.91, 4.785, 3.62], [9.418, 1.688, 8.194], [2.268, 3.748, 2.642], [3.784, 0.895, 2.707], [3.96, 10.613, 8.542], [7.229, 7.945, 5.744], [10.616, 0.243, 10.304], [3.399, 2.069, 10.257], [10.309, 4.367, 7.428], [6.836, 7.354, 3.34], [1.573, 1.6, 1.567], [9.779, 9.908, 1.948], [5.357, 2.889, 1.628], [0.725, 6.36, 5.111], [7.704, 3.883, 8.457], [3.754, 3.463, 4.84], [7.845, 4.457, 1.053]], "Y": [[3.045, 7.244, 4.785], [1.776, 3.82, 6.948], [6.716, 3.062, 10.453], [9.55, 1.738, 2.076], [1.858, 3.569, 0.35], [10.605, 9.89, 4.293], [4.403, 4.529, 2.724], [7.229, 10.105, 0.041], [0.054, 9.392, 8.427]]}}, "structure_relaxed_by_dft": {"cubic_cell_side_angstrom": 10.625, "positions_angstrom": {"Al": [[3.311, 0.946, 0.951], [4.473, 2.055, 5.82], [8.355, 3.937, 4.232], [9.553, 4.864, 0.961], [4.576, 4.779, 5.812], [7.328, 5.79, 2.166], [7.658, 8.841, 4.105], [9.628, 8.176, 1.303], [3.156, 10.025, 3.653], [5.685, 0.38, 8.225], [0.923, 10.052, 1.113], [1.945, 6.711, 1.192], [2.764, 6.752, 8.011], [6.727, 6.218, 4.84], [2.685, 1.45, 8.703], [8.967, 3.215, 7.476], [8.495, 6.959, 9.422], [10.422, 1.846, 9.551], [6.232, 4.534, 7.856], [10.536, 5.624, 8.557], [5.632, 8.288, 2.36]], "Hf": [[5.964, 7.808, 7.393], [5.978, 1.232, 2.472], [2.004, 2.005, 3.65], [2.866, 9.906, 6.724], [4.848, 6.194, 10.437], [7.351, 1.372, 5.347], [0.857, 4.987, 3.503], [9.654, 7.161, 5.768], [4.134, 9.182, 10.156]], "O": [[1.641, 9.983, 2.777], [6.686, 9.739, 2.726], [0.73, 8.107, 0.92], [1.957, 8.284, 7.766], [0.662, 5.37, 1.313], [8.242, 10.373, 4.823], [5.655, 6.016, 1.612], [4.849, 5.948, 4.49], [9.682, 4.148, 2.972], [5.755, 0.803, 6.575], [7.572, 1.309, 1.12], [5.008, 0.087, 0.661], [6.853, 6.716, 8.978], [6.208, 9.362, 8.675], [5.994, 5.835, 6.635], [10.095, 3.067, 0.279], [3.283, 2.214, 7.217], [3.319, 5.179, 0.665], [10.18, 9.066, 6.362], [8.856, 8.483, 10.257], [8.461, 5.603, 5.226], [4.362, 8.514, 6.387], [2.507, 10.14, 0.196], [5.718, 8.269, 0.546], [3.149, 0.713, 5.094], [5.507, 3.467, 6.606], [5.608, 1.677, 4.385], [5.269, 4.55, 9.342], [1.528, 0.246, 7.869], [8.445, 2.998, 5.809], [3.194, 5.651, 6.634], [0.137, 1.376, 3.888], [1.64, 5.626, 8.768], [9.64, 7.076, 7.956], [6.695, 1.196, 9.307], [1.129, 3.537, 4.873], [3.235, 7.573, 0.314], [1.29, 2.631, 8.951], [9.309, 8.094, 3.998], [2.078, 9.138, 5.035], [8.842, 6.634, 1.668], [2.348, 6.378, 2.927], [7.841, 2.209, 3.508], [9.538, 5.643, 9.961], [4.191, 8.642, 3.307], [4.307, 7.314, 8.717], [6.89, 4.773, 3.614], [9.406, 1.683, 8.161], [2.262, 3.722, 2.62], [3.777, 0.884, 2.696], [3.962, 10.594, 8.517], [7.22, 7.928, 5.738], [10.577, 0.24, 10.291], [3.402, 2.069, 10.228], [10.295, 4.362, 7.408], [6.842, 7.341, 3.335], [1.56, 1.58, 1.545], [9.76, 9.886, 1.947], [5.322, 2.891, 1.622], [0.731, 6.336, 5.105], [7.699, 3.885, 8.451], [3.746, 3.476, 4.833], [7.815, 4.453, 1.05]], "Y": [[3.036, 7.228, 4.789], [1.772, 3.81, 6.923], [6.692, 3.05, 10.437], [9.53, 1.725, 2.067], [1.861, 3.571, 0.335], [10.584, 9.876, 4.298], [4.378, 4.537, 2.725], [7.243, 10.094, 0.033], [0.046, 9.366, 8.424]]}}, "run_times": ["melt and quench on the learned potential PET-MAD-S 1.6 (with VASP's single points, to correct its pressure), 6 runs (102 atoms): 3,883 to 7,679 s each on 4 vCPUs (AMD EPYC, Intel Xeon).", "r²SCAN+rVV10 relaxation in VASP, 6 runs (102 atoms): 273 to 549 s each on 16 vCPUs (AMD EPYC, Intel Xeon).", "r²SCAN response to a field in VASP, 4 runs (102 atoms): 804 to 1,636 s each on 16 vCPUs (AMD EPYC).", "r²SCAN+rVV10 force constants in VASP, 4 runs (102 atoms): 471 to 1,044 s each on 16 vCPUs (AMD EPYC, Intel Xeon).", "r²SCAN+rVV10 elastic constants in VASP, 6 runs (102 atoms): 688 to 1,534 s each on 16 vCPUs (AMD EPYC, Intel Xeon).", "HSE06 levels in VASP, 4 runs (102 atoms): 142 to 356 s each on 16 vCPUs (AMD EPYC).", "r²SCAN optical spectrum in VASP, 4 runs (102 atoms): 452 to 703 s each on 16 vCPUs (AMD EPYC, Intel Xeon)."]}